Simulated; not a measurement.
{"material": "amorphous Si₇₄Al₁₅Ti₁₁ oxide", "family": "silicate glasses and oxynitrides", "design": {"base": "Si", "second": "Al", "second_percent": 15, "third": "Ti", "third_percent": 11, "fourth": null, "fourth_percent": 0, "nitrogen": 0}, "nominal_atomic_percent": {"Al": 5.13, "O": 65.81, "Si": 25.3, "Ti": 3.76}, "method": "The learned potential PET-MAD-S 1.6 cooled 6 melts of about 100 atoms (starting temperature 3900 to 4300 K) at 86 to 95 K/ps, with its pressure corrected to DFT's, to 45% of their starting temperature, and then to 300 K in a few ps. r²SCAN+rVV10 then relaxed each glass's atoms and volume at 0 K. Springs kept the hot anions from pairing. So fast a quench leaves more disorder than a real glass has, and the composition may really crystallise or unmix. VASP then calculated the cells in r²SCAN+rVV10 at one k-point, without spin. A cell counts as relaxed if no force is over 0.15 eV/Å. A learned potential proposes how the ions follow a strain or a field, and directions in which it slides are pinned. That can leave one cell's modulus a fifth too high. The moduli are Voigt's averages, an upper bound. Neighbours are counted within 1.32 times the cation's usual distance to its three nearest anions, and their means are over the cations. The mean bond length averages each kind of bond's median. The formation energy is from the elements' crystals and molecules, whose runs had their own cutoff and k-meshes, with no correction. The electrons' responses are plain r²SCAN's. The spectrum is of independent electrons on a finer mesh, with the empty bands raised by HSE06's shift. Tauc's line is fitted where α is 30,000 to 100,000 per cm, and no gap is given where it ends well below the cells' lowest transitions. The index is at 633 nm, from ε∞ in a finite field, with that spectrum's dispersion.", "check_against_measurements": {"summary": "Against measurements on dense films and bulk glasses of oxides and oxynitrides, this method's mean error, and its root-mean-square error in a change, were: density 1% low and 5% (45 cases); Young's modulus 18% low and 21% (29 cases); index 1% high and 3% (34 cases); dielectric constant κ 3% low and 37% (76 cases); Tauc gap 13% low and 23% (31 cases, and 1 with no value). Over amorphous materials of all sorts, they were 1% high and 2% for 50 bond lengths, and 1% high and 13% for 53 coordination numbers. No formation energy or thermal conductivity was compared.", "properties": {"density": {"bar": "met", "least_change_taken_as_resolved": "12%"}, "Young's modulus": {"bar": "missed, with an error in a change of 21% (23% among films), against a bar of 11% and 64% for predicting no change", "least_change_taken_as_resolved": "26%"}, "refractive index": {"bar": "missed, with an error in a change of 4.1% among films, against a bar of 3.5% and 19% for predicting no change", "least_change_taken_as_resolved": "7%"}, "dielectric constant κ": {"bar": "missed, with an error in a change of 37% (45% among films), against a bar of 15% and 90% for predicting no change", "least_change_taken_as_resolved": "45%"}, "Tauc gap": {"bar": "missed, with an error in a change of 23%, against a bar of 9% and 39% for predicting no change", "least_change_taken_as_resolved": "26%"}, "mean bond length": {"bar": "missed, with an error in a change of 2.7% among films, against a bar of 2% and 22% for predicting no change", "least_change_taken_as_resolved": "4%"}, "mean coordination number": {"bar": "missed, with an error in a change of 13% (15% among films), against a bar of 10% and 69% for predicting no change", "least_change_taken_as_resolved": "17%"}}}, "density_g_per_cm3": {"mean": 2.439, "standard_error": 0.07, "cells": 6}, "youngs_modulus_gpa": {"mean": 68.272, "standard_error": 3.939, "cells": 5}, "refractive_index": {"mean": 1.569, "standard_error": 0.021, "cells": 4}, "static_dielectric_constant": {"mean": 5.05, "standard_error": 0.299, "cells": 4}, "tauc_gap_ev": {"mean": 4.519, "standard_error": 0.236, "cells": 4}, "mean_coordination": {"mean": 4.068, "standard_error": 0.022, "cells": 6}, "mean_bond_length_angstrom": {"mean": 1.665, "standard_error": 0.002, "cells": 6}, "formation_energy_ev_per_atom": {"mean": -3.005, "standard_error": 0.008, "cells": 6}, "reuss_lower_bound_on_youngs_modulus_gpa": 52.86, "neighbours": {"Al": {"O": {"number": 4.1, "median_distance_angstrom": 1.751}}, "O": {"Al": {"number": 0.311, "median_distance_angstrom": 1.751}, "Si": {"number": 1.539, "median_distance_angstrom": 1.62}, "Ti": {"number": 0.261, "median_distance_angstrom": 1.829}}, "Si": {"O": {"number": 4.0, "median_distance_angstrom": 1.62}}, "Ti": {"O": {"number": 4.478, "median_distance_angstrom": 1.829}}}, "spectrum": {"note": "Near and below the gap it includes the defect states that so fast a quench leaves.", "photon_energy_ev": [3.5, 4.0, 4.5, 5.0, 5.5, 6.0, 6.5, 7.0, 7.5], "epsilon_2": [0.004, 0.002, 0.012, 0.065, 0.225, 0.435, 0.614, 0.808, 0.715]}, "notes_on_the_results": {"remarks": ["Cell 2 gave no elastic constants. They came out unstable, which this method's noise can cause.", "HSE06's highest filled and lowest empty levels at Γ, which may be a defect's, lie 3.48, 4.52, 4.57, 4.52 eV apart in the cells. It puts the six levels on each side of the gap 1.35 eV further apart, on average, than r²SCAN does.", "Tauc's line is fitted to the cells' mean r²SCAN spectrum of independent electrons, raised by that much, where α is 30,000 to 100,000 cm⁻¹. α first reaches 10,000 cm⁻¹ at 5.05 eV and 100,000 cm⁻¹ at 6.20 eV.", "The cells' own indices are 1.519, 1.552, 1.592, 1.612, and those cells' mean density is 2.479 g/cm³."]}, "run_times": ["melt and quench on the learned potential PET-MAD-S 1.6 (with VASP's single points, to correct its pressure), 6 runs (97 to 102 atoms): 5,922 to 8,909 s each on 4 vCPUs (AMD EPYC).", "r²SCAN+rVV10 relaxation in VASP, 6 runs (97 to 102 atoms): 276 to 1,656 s each on 16 vCPUs (AMD EPYC, Intel Xeon).", "r²SCAN response to a field in VASP, 4 runs (97 to 102 atoms): 1,218 to 3,539 s each on 16 vCPUs (AMD EPYC, Intel Xeon).", "r²SCAN response to a field in VASP (again, by damped steps, as the Born charges had missed their sum rule) (102 atoms): 2,314 s on 16 vCPUs (AMD EPYC).", "r²SCAN+rVV10 force constants in VASP, 4 runs (97 to 102 atoms): 697 to 1,202 s each on 16 vCPUs (AMD EPYC).", "r²SCAN+rVV10 elastic constants in VASP, 5 runs (97 to 102 atoms): 866 to 1,738 s each on 16 vCPUs (AMD EPYC, Intel Xeon).", "HSE06 levels in VASP, 4 runs (97 to 102 atoms): 119 to 188 s each on 16 vCPUs (AMD EPYC).", "r²SCAN optical spectrum in VASP, 4 runs (97 to 102 atoms): 369 to 1,292 s each on 16 vCPUs (AMD EPYC, Intel Xeon).", "r²SCAN+rVV10 elastic constants in VASP, with no result: 972 s on 16 vCPUs (AMD EPYC)."]}